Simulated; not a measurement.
{"formula": "Li7Mn5O12", "space_group": "P-1", "property": "relaxed structure and formation energy", "method": {"name": "r²SCAN+U (U = 1.7 eV on Mn)", "program": "dft", "known_error": "On oxides and halides with a U in our tests, it missed measured formation enthalpies by 0.03 eV per atom and volumes by 1% on average. Its competing phases and elements may have used any of our builds. Put on one zero, their energies agreed within 0.13 meV per atom in nine of ten, but about one magnetic run in fifty ended in another state."}, "notes": ["A learned potential took the relaxation's first steps, and DFT finished it. No distortion of lower symmetry was looked for, except any that an order of spins or orbitals brings, so the crystal may be unstable against one.", "The hull is built from a list of measured and predicted phases of these elements, in the same method. Most of those were relaxed by a learned potential and then loosely by DFT, which in a few left the potential's cell as it was.", "The energies of the metals with a U, and of O₂, F₂ and Cl₂, each have a shift that is fitted to measured formation enthalpies.", "A label such as Li1 counts that element's sites, in the structure's order.", "The formation energy is relative to bcc Li, Mn's fitted energy and O₂'s fitted energy.", "The relaxed crystal is itself among the listed phases, one from the Materials Project.", "Its gap is called direct or indirect in the zone of the magnetic cell, which is twice as large as the crystal's primitive cell and folds its bands.", "In our tests on oxides, the gap in r²SCAN with a U missed measured ones by 0.5 eV on average, and was about as often too wide as too narrow.", "r²SCAN+U can choose the wrong magnetic order, or give one to a crystal that really has none."], "caution": "Some of these results are doubtful; see the notes after them.", "structure": {"cell": {"a": 4.954, "b": 4.97, "c": 9.758, "alpha": 86.93, "beta": 78.64, "gamma": 62.46}, "sites": [["Li", "1a", 0, 0, 0], ["Li", "2i", 0.0862, 0.3229, 0.7533], ["Li", "2i", 0.2409, 0.0029, 0.2468], ["Li", "2i", 0.4182, 0.6639, 0.7575], ["Mn", "1f", 0.5, 0, 0.5], ["Mn", "2i", 0.1669, 0.6661, 0.501], ["Mn", "2i", 0.3319, 0.3322, 0.0001], ["O", "2i", 0.0519, 0.628, 0.8908], ["O", "2i", 0.1555, 0.9712, 0.6212], ["O", "2i", 0.177, 0.3622, 0.3816], ["O", "2i", 0.3166, 0.6452, 0.1115], ["O", "2i", 0.4076, 0.9859, 0.8914], ["O", "2i", 0.4904, 0.3034, 0.618]], "relaxed_in": "r²SCAN+U (U = 1.7 eV on Mn)", "before_relaxation": {"source": "a calculated one from the Materials Project", "space_group": "P-1", "cell": {"a": 4.952, "b": 4.952, "c": 9.722, "alpha": 87.01, "beta": 78.69, "gamma": 62.41}, "sites": [["Li", "1a", 0, 0, 0], ["Li", "2i", 0.0873, 0.3219, 0.7536], ["Li", "2i", 0.2398, 0.0034, 0.2455], ["Li", "2i", 0.4189, 0.6625, 0.7573], ["Mn", "1f", 0.5, 0, 0.5], ["Mn", "2i", 0.1666, 0.6663, 0.5009], ["Mn", "2i", 0.332, 0.3321, 0], ["O", "2i", 0.0507, 0.6295, 0.8907], ["O", "2i", 0.1557, 0.9705, 0.6219], ["O", "2i", 0.1766, 0.363, 0.3807], ["O", "2i", 0.3161, 0.6467, 0.1117], ["O", "2i", 0.4068, 0.9857, 0.8908], ["O", "2i", 0.491, 0.3025, 0.6188]]}}, "values": {"formation_energy_eV_per_atom": -2.165, "energy_above_hull_meV_per_atom": 23, "band_gap_eV": 1.59, "gap_is_direct": false, "least_direct_gap_eV": 1.63, "density_g_per_cm3": 4.1, "volume_Å3_per_atom": 8.7, "magnetic_order": "antiferromagnetic", "kind_of_order_is_decided_in_this_method": true, "net_moment_μB_per_formula_unit": 0.0, "dimensions_of_bonding": 3, "is_polar": false, "nearest_neighbours_Å": {"Mn–O": 1.91, "Li–O": 2.0}, "neighbours": {"Li1 and Li4": "6 O at 2.06 to 2.16 Å [LiO₆ octahedron, angles 81 to 99°]", "Li2 and Li3": "6 O at 2.00 to 2.31 Å [LiO₆ octahedron, uneven bonds, angles 82 to 97°]", "Mn1 and Mn2": "6 O (4 at 1.92 to 1.94 and 2 at 2.22 to 2.25 Å) [MnO₆ octahedron, uneven bonds, angles 85 to 94°]", "Mn3": "6 O (3 at 1.91, 1 at 1.92 and 2 at 1.94 Å) [MnO₆ octahedron, angles 81 to 95°]", "O1, O4 and O5": "2 Mn at 1.91 to 1.94 Å and 4 Li at 2.00 to 2.31 Å", "O2, O3 and O6": "3 Mn (2 at 1.92 to 1.94 and 1 at 2.22 to 2.25 Å) and 3 Li at 2.08 to 2.16 Å"}, "shortest_distances_of_other_pairs_Å": {"Li–Li": 2.77, "Li–Mn": 2.82, "Mn–Mn": 2.83}, "lowest_mixture_of_other_formulas": [{"formula": "Li2MnO3", "space_group": "C2/m", "share_of_atoms": 0.5, "formation_energy_eV_per_atom": -2.198}, {"formula": "LiMnO2", "space_group": "P2_1/c", "share_of_atoms": 0.5, "formation_energy_eV_per_atom": -2.177, "structure_is_by_analogy": true}], "energy_above_that_mixture_meV_per_atom": 23}, "notes_on_the_results": {"notes": ["Through its 6 O, Li1 shares edges with 6 Li and 6 Mn, and corners with 6 Li (Li–O–Li 168 to 172°). Through their 6 O, Li2 to Li4 each share edges with 7 Li and 5 Mn, and corners with 1 Li (Li–O–Li 168 to 172°) and 5 Mn. Through their 6 O, Mn1 and Mn2 each share edges with 6 Li and 6 Mn, and corners with 6 Li. Through its 6 O, Mn3 shares edges with 9 Li and 3 Mn, and corners with 6 Li.", "The LiMnO₂ in the mixture lies 10 meV per atom below a measured form, which is in space group Pmmn (COD 4001898).", "Another structure of this formula, one from the Materials Project in space group C2/m, is level with the crystal, and has nearly the same volume.", "Occupations of the d shells' natural orbitals, out of 1 for each spin, with U = 1.7 eV on Mn: Mn1, majority 1.00 × 2, 0.99, 0.98, 0.45 and minority 0.26, 0.16, 0.10, 0.08 × 2; Mn2, majority 1.00 × 2, 0.99, 0.98, 0.45 and minority 0.26, 0.16, 0.10, 0.08 × 2; Mn3, majority 1.00, 0.99 × 2, 0.50, 0.49 and minority 0.33, 0.32, 0.13 × 2, 0.12.", "The electrons with a U may settle in several states, and this is the lowest that a search found in this cell."]}, "run_times": {"relaxation_and_ground_state": ["The learned potential PET-OMat, first guess at the structure, which DFT may not use (24 atoms): 12 s on 4 vCPUs (AMD EPYC).", "r²SCAN+U single point, 2 runs (24 atoms, 60 k-points, spin-polarised): 20 to 49 s each on 4 vCPUs (Intel Xeon).", "r²SCAN+U single point (24 atoms, 196 k-points, spin-polarised): 24 s on 16 vCPUs (AMD EPYC).", "r²SCAN+U single point (48 atoms, 96 k-points, spin-polarised): 5 s on one H100 GPU.", "r²SCAN+U search for the lowest filling of the orbitals (24 atoms, 18 k-points, spin-polarised, light settings): 42 s on 4 vCPUs (Intel Xeon 6975P-C).", "r²SCAN+U search for the lowest filling of the orbitals (48 atoms, 8 k-points, spin-polarised, light settings): 29 s on 16 vCPUs (Intel Xeon).", "r²SCAN+U relaxation, 2 runs (spin-polarised, 6 steps): 20 s (24 atoms, 108 k-points) and 52 s (48 atoms, 24 k-points) on 16 vCPUs.", "r²SCAN+U single point, 48 runs (spin-polarised): from 8 s (48 atoms, 12 k-points, light settings) to 2.5 min (48 atoms, 96 k-points) on 16 vCPUs, summing to 18 min.", "r²SCAN+U relaxation (48 atoms, 24 k-points, spin-polarised, 6 steps): 33 s on 16 vCPUs (Intel Xeon).", "r²SCAN+U single point with band energies, 3 runs (48 atoms, 96 k-points, spin-polarised): from 77 s (bands at 15 k-points) to 4.2 min (bands at 114 k-points) on 16 vCPUs (Intel Xeon), summing to 7.1 min.", "Together these used 7.4 vCPU-hours and 5 s of an H100."]}}